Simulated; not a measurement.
{"formula": "ScHf2Fe4Ge4", "space_group": "Immm", "property": "magnetic moments under pressure", "method": {"name": "r²SCAN, from cells of slightly less and more volume with the shape and atoms relaxed, at 0 K", "program": "dft", "known_error": "In our tests of r²SCAN on three strongly magnetic metals, the net moment's fall with pressure was within 12% of the measured one in two of them, but three times too small in YFe₂, and in 29 crystals whose d ln m/d ln V was 1 or more, another meta-GGA found no magnetic order in half, and typically differed by a factor of two in the rest."}, "notes": ["The values leave out spin–orbit coupling.", "The remaining notes are on the crystal's structure and ground state.", "r²SCAN puts the magnetic metals Cr, Fe and Co too low in energy beside many of their compounds, so one that has been made can seem unstable, most of all where that element is among its competing phases.", "r²SCAN can give a metal moments that are too large, or that the real one lacks, and can choose the wrong order."], "caution": "Some of these results are doubtful; see the notes after them.", "values": {"log_moment_slope_with_log_volume": 1.18, "hydrostatic_bulk_modulus_GPa": 136}, "structure": {"cell": {"a": 3.961, "b": 6.626, "c": 12.981}, "sites": [["Sc", "2a", 0, 0, 0], ["Hf", "4j", 0.5, 0, 0.3728], ["Fe", "8l", 0, 0.3156, 0.3252], ["Ge", "4h", 0, 0.1956, 0.5], ["Ge", "4i", 0, 0, 0.221]], "relaxed_in": "r²SCAN", "starting_structure": "a calculated one from the Open Quantum Materials Database"}, "ground_state": {"method": "r²SCAN", "program": "dft", "energy_above_hull_meV_per_atom": 33, "magnetic_order": "antiferromagnetic"}, "notes_on_the_results": {"notes": ["With 2% less and more volume (steps of 0.02 in ln V), and the shape and atoms relaxed, in the same magnetic order, the pressure changes by +2.83 and −2.59 GPa, which is a bulk modulus of 136 GPa. Each 1% of volume changes a by 0.32%, b by 0.37% and c by 0.31%.", "The integral of the spin density's size, which is 1.01 μB per atom, changes by −2.39% when squeezed and by +2.32% when stretched, so d ln m/d ln V is 1.18.", "Its elastic constants didn't settle whether the structure is mechanically stable, and these results are for it with its symmetry kept.", "The remaining notes are on the crystal's structure and ground state.", "In its magnetic order, a distortion shifts atoms by up to 0.02 Å, which is averaged out in the structure that is given."]}, "run_times": {"this_property": ["r²SCAN relaxation in a fixed cell, 9 runs (22 atoms, 256 k-points, spin-polarised): from 84 s to 5.2 min (both of those: 3 steps) on 16 vCPUs, summing to 32 min."]}}